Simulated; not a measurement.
{"material": "NiSb₂ on GaN(0001)", "family": "contacts to nitride semiconductors", "design": {"semiconductor": "GaN", "face": "(0001)", "contact": "NiSb2"}, "name": "NiSb₂ on GaN(0001)", "semiconductor": "GaN", "semiconductor_face": "(0001)", "contact": "NiSb2", "contact_structure": "relaxed from COD 9012553", "contact_space_group": "Pnnm", "spin": "none, so any magnetic order is left out", "terminating_element": null, "segregated_element": null, "method": "Periodic cells of alternating semiconductor and contact, each with two interfaces and its own orientation of the contact, which takes the strain. The learned potential PET-MAD chose each cell's endings and arrangement. Our DFT code then relaxed all but the semiconductor's middle in r²SCAN (PAW, 480 eV). A barrier joins r²SCAN's Fermi level to the bulk's HSE06 band edges through the electrostatic potential in that middle, with spin–orbit coupling in the valence edge. It is the named face's, and the interface energy is the mean of that face's and the opposite one's. The interface energy is against the bulk semiconductor and the strained contact, whose strain energy is the learned potential's, at the chemical potentials given, which are in the middle of any range that is left free, and against the pure element for any added atoms. That with no reservoir has each cell at the potentials that favour it least, of those that the two crystals allow. A relaxation has settled once its forces are under 0.12 eV/Å and the next step promises under 0.03 eV, or once they are under 0.35 eV/Å and two steps have gained under 0.03 eV.", "check_against_measurements": {"summary": "This method failed its comparison with measurements on such contacts. Against published electron barriers of 13 contacts on GaN and AlN, it was 1.16 eV off (root mean square), though studies of n-type and p-type layers differ by more than that among themselves. Within one study, the difference between two contacts was 1.00 eV off, which is worse than the 0.42 eV of predicting none. AlGaN₂, BN, most compounds and interface energies are unchecked. That comparison came before the search was made to favour stoichiometric faces, and a rerun of most of its cases was still worse than predicting none. The calculated gaps of GaN and AlN are 3.15 and 5.61 eV, against a measured 3.43 (Liu et al., MRS Proceedings) and 6.02 (Physical Review B 82, 075208, 2010). So these values are this method's, and aren't known to be a real contact's.", "properties": {}}, "notes": ["on this polar face the barrier is rough, as the potential's slope in the semiconductor's middle is followed in a straight line to the face", "every interface is clean and at 0 K; the search lets the outer 3 to 4 Å of each crystal mix, which for a reactive metal can take up most or all of the contact, as that may be only 11 Å thick", "the search is short and can miss the lowest arrangement, and the barriers have no image lowering or band bending", "the k-mesh is shifted to leave out the zone's centre, so states at a band's very edge aren't sampled; a negative barrier means that the Fermi level lies in the band, and its size is rough", "VASP supplied the band edges' small steps from the k-mesh to the true extrema, and the spin–orbit shift", "in choosing the cells, any more or less N than a stoichiometric face has was priced at whichever end of the semiconductor's range of chemical potentials favours it least", "the search could add or remove outer atoms, so the element that meets the contact needn't be the one that usually ends this face"], "electron_barrier_eV": 0.81, "hole_barrier_eV": 2.34, "hse06_band_gap_eV": 3.15, "interface_energy_J_per_m2": 1.61, "interface_energy_with_no_reservoir_J_per_m2": 1.65, "values_are": "means over the cells", "cells_without_a_result": 0, "barrier_standard_error_eV": 0.19, "barrier_standard_error_is": "from the 0.27 eV by which such a contact's cells usually scatter", "chemical_potentials_against_the_elements_eV": {"Ga": -0.65, "N": -0.65, "Ni": -0.29, "Sb": -0.15}, "cells": [{"contact_face": "(001)", "contact_strains_percent": [6.3, 1.1], "area_angstrom2": 35.2, "formula": "Ga36N36Ni7Sb14", "electron_barrier_eV": 0.97, "hole_barrier_eV": 2.19, "interface_energy_J_per_m2": 1.42, "rough_electron_barrier_at_the_opposite_face_eV": 1.38, "k_mesh": [6, 4, 1], "largest_force_eV_per_angstrom": 0.097, "relaxation_settled": true, "thickest_mixed_layer_angstrom": 0.0, "contact_atoms": 21, "contact_atoms_over_3.6_angstrom_from_the_semiconductors": 15, "structure_from_the_learned_potential": {"lattice_angstrom": [[0.0, 5.523, 0.0], [-6.377, 0.0, 0.0], [-1.515, -0.947, 36.594]], "species": ["Sb", "Sb", "Ni", "Sb", "Sb", "Ni", "N", "N", "N", "N", "Ga", "Ga", "Ga", "Ga", "N", "N", "N", "N", "Ga", "Ga", "Ga", "Ga", "N", "N", "N", "N", "Ga", "Ga", "Ga", "Ga", "N", "N", "N", "N", "Ga", "Ga", "Ga", "Ga", "N", "N", "N", "N", "Ga", "Ga", "Ga", "Ga", "N", "N", "N", "N", "Ga", "Ga", "Ga", "Ga", "N", "N", "N", "N", "Ga", "Ga", "Ga", "Ga", "N", "N", "N", "N", "Ga", "Ga", "Ga", "Ga", "N", "N", "N", "N", "Ga", "Ga", "Ga", "Ga", "Sb", "Sb", "Ni", "Ni", "Sb", "Sb", "Ni", "Sb", "Sb", "Sb", "Ni", "Sb", "Ni", "Sb", "Sb"], "cartesian_positions_angstrom": [[-1.668, 2.956, -14.372], [0.024, 5.351, -14.37], [-4.013, 4.144, -14.282], [-3.061, 0.294, -12.708], [-4.943, 2.476, -12.671], [-0.821, 1.397, -12.481], [-1.536, 2.682, -10.752], [-0.049, 0.082, -10.758], [-3.202, -0.004, -10.647], [-4.755, 2.776, -10.607], [-1.542, 4.545, -10.15], [-4.859, 4.665, -10.103], [-3.109, 1.879, -10.009], [-0.007, 1.829, -9.952], [-1.594, 4.588, -8.149], [-4.795, 4.609, -8.132], [-3.178, 1.844, -8.079], [-6.366, 1.844, -8.033], [-3.185, 5.51, -7.488], [-0.01, 5.509, -7.46], [-4.77, 2.776, -7.452], [-1.59, 2.775, -7.442], [-3.187, -0.003, -5.526], [-4.776, 2.766, -5.504], [-0.002, -0.006, -5.508], [-1.594, 2.765, -5.497], [-4.78, 4.605, -4.868], [0.004, 1.841, -4.871], [-1.596, 4.605, -4.865], [-3.186, 1.837, -4.87], [-4.783, 4.602, -2.917], [0.0, 1.841, -2.917], [-1.594, 4.602, -2.917], [-3.188, 1.841, -2.917], [-3.188, 0.0, -2.277], [-4.783, 2.761, -2.277], [0.0, 0.0, -2.277], [-1.594, 2.761, -2.277], [-3.188, 0.0, -0.32], [-4.783, 2.761, -0.32], [0.0, 0.0, -0.32], [-1.594, 2.761, -0.32], [-4.783, 4.602, 0.32], [0.0, 1.841, 0.32], [-1.594, 4.602, 0.32], [-3.188, 1.841, 0.32], [-4.783, 4.602, 2.277], [0.0, 1.841, 2.277], [-1.594, 4.602, 2.277], [-3.188, 1.841, 2.277], [-3.188, 0.0, 2.917], [-4.783, 2.761, 2.917], [0.0, 0.0, 2.917], [-1.594, 2.761, 2.917], [-3.192, 0.001, 4.877], [-4.786, 2.759, 4.88], [-0.003, 0.004, 4.88], [-1.591, 2.76, 4.871], [-4.787, 4.6, 5.503], [-0.004, 1.845, 5.518], [-1.597, 4.598, 5.494], [-3.183, 1.845, 5.498], [-1.605, 4.595, 7.449], [-4.793, 4.594, 7.469], [-0.009, 1.85, 7.497], [-3.171, 1.846, 7.459], [-4.759, 2.745, 8.087], [-3.189, 5.527, 8.057], [-1.607, 2.785, 8.136], [-0.024, -0.009, 8.072], [-4.711, 2.717, 10.074], [-3.216, 5.516, 9.992], [-0.043, 5.51, 10.031], [-1.6, 2.816, 10.141], [-3.124, 1.761, 10.814], [-4.809, 4.577, 10.576], [-6.35, 1.854, 10.611], [-1.654, 4.689, 10.834], [-4.586, 4.884, 13.16], [-6.476, 1.504, 13.182], [-2.338, 5.955, 13.084], [-5.53, 3.2, 14.83], [-3.244, 2.074, 14.768], [-1.44, 4.318, 14.774], [-2.34, 0.438, 16.588], [-6.41, 1.597, 16.682], [-4.646, 4.8, 16.68], [-1.467, 4.369, 18.479], [-5.53, 3.199, 18.505], [-3.218, 2.028, 18.48], [-2.337, 0.442, 20.34], [-6.397, 1.616, 20.366], [-4.651, 4.78, 20.357]]}, "structure_relaxed_in_r2scan": {"lattice_angstrom": [[0.0, 5.523, 0.0], [-6.377, 0.0, 0.0], [-1.504, -0.942, 36.589]], "species": ["Sb", "Sb", "Ni", "Sb", "Sb", "Ni", "N", "N", "N", "N", "Ga", "Ga", "Ga", "Ga", "N", "N", "N", "N", "Ga", "Ga", "Ga", "Ga", "N", "N", "N", "N", "Ga", "Ga", "Ga", "Ga", "N", "N", "N", "N", "Ga", "Ga", "Ga", "Ga", "N", "N", "N", "N", "Ga", "Ga", "Ga", "Ga", "N", "N", "N", "N", "Ga", "Ga", "Ga", "Ga", "N", "N", "N", "N", "Ga", "Ga", "Ga", "Ga", "N", "N", "N", "N", "Ga", "Ga", "Ga", "Ga", "N", "N", "N", "N", "Ga", "Ga", "Ga", "Ga", "Sb", "Sb", "Ni", "Ni", "Sb", "Sb", "Ni", "Sb", "Sb", "Sb", "Ni", "Sb", "Ni", "Sb", "Sb"], "cartesian_positions_angstrom": [[-1.664, 2.936, -14.374], [0.001, 5.36, -14.372], [-4.024, 4.145, -14.3], [-3.084, 0.296, -12.723], [-4.938, 2.48, -12.685], [-0.824, 1.391, -12.475], [-1.541, 2.688, -10.742], [-0.051, 0.073, -10.751], [-3.203, -0.002, -10.658], [-4.759, 2.773, -10.619], [-1.546, 4.545, -10.149], [-4.862, 4.662, -10.106], [-3.112, 1.877, -10.012], [-0.011, 1.828, -9.964], [-1.597, 4.59, -8.143], [-4.796, 4.608, -8.133], [-3.18, 1.844, -8.079], [-6.367, 1.843, -8.037], [-3.188, 5.51, -7.487], [-0.012, 5.509, -7.463], [-4.773, 2.774, -7.454], [-1.59, 2.773, -7.445], [-3.189, -0.002, -5.524], [-4.777, 2.767, -5.503], [-0.003, -0.005, -5.508], [-1.594, 2.765, -5.498], [-4.781, 4.606, -4.87], [0.003, 1.842, -4.874], [-1.598, 4.605, -4.867], [-3.187, 1.839, -4.873], [-4.783, 4.602, -2.917], [0.0, 1.841, -2.917], [-1.594, 4.602, -2.917], [-3.188, 1.841, -2.917], [-3.188, 0.0, -2.277], [-4.783, 2.761, -2.277], [0.0, 0.0, -2.277], [-1.594, 2.761, -2.277], [-3.188, 0.0, -0.32], [-4.783, 2.761, -0.32], [0.0, 0.0, -0.32], [-1.594, 2.761, -0.32], [-4.783, 4.602, 0.32], [0.0, 1.841, 0.32], [-1.594, 4.602, 0.32], [-3.188, 1.841, 0.32], [-4.783, 4.602, 2.277], [0.0, 1.841, 2.277], [-1.594, 4.602, 2.277], [-3.188, 1.841, 2.277], [-3.188, 0.0, 2.917], [-4.783, 2.761, 2.917], [0.0, 0.0, 2.917], [-1.594, 2.761, 2.917], [-3.192, 0.0, 4.873], [-4.785, 2.759, 4.876], [-0.003, 0.006, 4.877], [-1.591, 2.76, 4.868], [-4.788, 4.601, 5.504], [-0.004, 1.846, 5.52], [-1.597, 4.599, 5.497], [-3.183, 1.845, 5.5], [-1.604, 4.594, 7.446], [-4.794, 4.594, 7.462], [-0.009, 1.85, 7.491], [-3.171, 1.845, 7.454], [-4.759, 2.744, 8.095], [-3.19, 5.524, 8.064], [-1.607, 2.782, 8.142], [-0.023, -0.01, 8.083], [-4.714, 2.719, 10.068], [-3.216, 5.512, 9.994], [-0.037, 5.515, 10.032], [-1.599, 2.812, 10.142], [-3.123, 1.758, 10.814], [-4.807, 4.576, 10.602], [-6.345, 1.856, 10.634], [-1.648, 4.692, 10.827], [-4.612, 4.884, 13.186], [-6.457, 1.5, 13.204], [-2.343, 5.953, 13.11], [-5.532, 3.197, 14.868], [-3.236, 2.082, 14.782], [-1.452, 4.31, 14.792], [-2.343, 0.438, 16.595], [-6.402, 1.59, 16.675], [-4.662, 4.809, 16.672], [-1.469, 4.362, 18.459], [-5.53, 3.199, 18.481], [-3.216, 2.035, 18.46], [-2.341, 0.44, 20.298], [-6.393, 1.651, 20.364], [-4.666, 4.753, 20.356]]}}, {"contact_face": "(100)", "contact_strains_percent": [1.1, -4.9], "area_angstrom2": 70.4, "formula": "Ga72N72Ni16Sb37", "electron_barrier_eV": 0.66, "hole_barrier_eV": 2.5, "interface_energy_J_per_m2": 1.81, "rough_electron_barrier_at_the_opposite_face_eV": 1.24, "k_mesh": [4, 2, 1], "largest_force_eV_per_angstrom": 0.077, "relaxation_settled": true, "thickest_mixed_layer_angstrom": 0.0, "contact_atoms": 53, "contact_atoms_over_3.6_angstrom_from_the_semiconductors": 39, "structure_from_the_learned_potential": {"lattice_angstrom": [[6.377, 0.0, 0.0], [0.0, 11.045, 0.0], [-0.183, 0.89, 39.832]], "species": ["Sb", "Sb", "Sb", "Sb", "Sb", "Sb", "Ni", "Ni", "Ni", "Sb", "Sb", "Sb", "Sb", "Sb", "Sb", "Ni", "N", "N", "N", "N", "N", "N", "N", "N", "Ga", "Ga", "Ga", "Ga", "Ga", "Ga", "Ga", "Ga", "N", "N", "N", "N", "N", "N", "N", "N", "Ga", "Ga", "Ga", "Ga", "Ga", "Ga", "Ga", "Ga", "N", "N", "N", "N", "N", "N", "N", "N", "Ga", "Ga", "Ga", "Ga", "Ga", "Ga", "Ga", "Ga", "N", "N", "N", "N", "N", "N", "N", "N", "Ga", "Ga", "Ga", "Ga", "Ga", "Ga", "Ga", "Ga", "N", "N", "N", "N", "N", "N", "N", "N", "Ga", "Ga", "Ga", "Ga", "Ga", "Ga", "Ga", "Ga", "N", "N", "N", "N", "N", "N", "N", "N", "Ga", "Ga", "Ga", "Ga", "Ga", "Ga", "Ga", "Ga", "N", "N", "N", "N", "N", "N", "N", "N", "Ga", "Ga", "Ga", "Ga", "Ga", "Ga", "Ga", "Ga", "N", "N", "N", "N", "N", "N", "N", "N", "Ga", "Ga", "Ga", "Ga", "Ga", "Ga", "Ga", "Ga", "N", "N", "N", "N", "N", "N", "N", "Ga", "N", "Ga", "Ga", "Ga", "Ga", "Ga", "Ga", "Ga", "Sb", "Sb", "Sb", "Sb", "Sb", "Sb", "Sb", "Ni", "Ni", "Ni", "Sb", "Sb", "Sb", "Sb", "Sb", "Sb", "Ni", "Ni", "Ni", "Sb", "Sb", "Sb", "Sb", "Sb", "Sb", "Ni", "Ni", "Ni", "Sb", "Sb", "Sb", "Sb", "Sb", "Sb", "Ni", "Ni", "Ni"], "cartesian_positions_angstrom": [[3.079, 1.903, -15.545], [3.076, 9.165, -15.528], [6.107, 7.313, -15.74], [6.115, 3.734, -15.755], [0.041, 0.014, -15.563], [2.758, 5.521, -15.272], [5.368, 9.246, -14.239], [5.359, 1.826, -14.24], [5.042, 5.513, -14.205], [3.802, 0.02, -12.899], [1.315, 2.427, -12.843], [1.303, 8.648, -12.845], [0.677, 5.55, -12.799], [4.258, 3.437, -12.754], [4.312, 7.606, -12.759], [0.018, 0.013, -12.732], [0.023, 0.004, -10.759], [3.291, 0.005, -10.727], [4.752, 2.851, -10.704], [4.748, 8.194, -10.696], [1.553, 2.715, -10.678], [0.07, 5.516, -10.677], [1.552, 8.337, -10.673], [3.186, 5.519, -10.616], [4.854, 10.075, -10.089], [1.624, 10.188, -10.088], [6.317, 1.821, -10.076], [3.193, 1.846, -10.063], [6.376, 7.35, -10.034], [4.782, 4.688, -10.016], [1.654, 4.579, -10.02], [3.12, 7.315, -10.015], [4.801, 10.107, -8.131], [1.611, 10.147, -8.129], [3.192, 1.841, -8.119], [6.356, 1.838, -8.122], [6.378, 7.363, -8.092], [4.802, 4.614, -8.069], [3.171, 7.376, -8.07], [1.596, 4.583, -8.07], [3.189, 5.523, -7.452], [0.006, 11.045, -7.475], [3.21, 11.042, -7.476], [1.584, 2.746, -7.462], [4.78, 2.771, -7.458], [1.588, 8.307, -7.457], [4.777, 8.28, -7.455], [0.016, 5.521, -7.438], [0.002, -0.001, -5.522], [3.196, 11.044, -5.523], [1.593, 2.752, -5.511], [6.382, 5.526, -5.494], [4.782, 2.76, -5.509], [3.189, 5.523, -5.501], [1.591, 8.293, -5.508], [4.783, 8.285, -5.508], [4.787, 10.125, -4.869], [1.598, 10.13, -4.869], [6.375, 1.838, -4.868], [4.784, 4.604, -4.866], [3.19, 1.838, -4.869], [1.598, 4.598, -4.866], [6.378, 7.367, -4.864], [3.186, 7.366, -4.868], [4.783, 10.125, -2.917], [1.594, 10.125, -2.917], [6.377, 1.841, -2.917], [4.783, 4.602, -2.917], [3.188, 1.841, -2.917], [1.594, 4.602, -2.917], [6.377, 7.363, -2.917], [3.188, 7.363, -2.917], [0.0, 0.0, -2.277], [3.188, 11.045, -2.277], [1.594, 2.761, -2.277], [6.377, 5.522, -2.277], [4.783, 2.761, -2.277], [3.188, 5.522, -2.277], [1.594, 8.284, -2.277], [4.783, 8.284, -2.277], [0.0, 0.0, -0.32], [3.188, 11.045, -0.32], [1.594, 2.761, -0.32], [6.377, 5.522, -0.32], [4.783, 2.761, -0.32], [3.188, 5.522, -0.32], [1.594, 8.284, -0.32], [4.783, 8.284, -0.32], [4.783, 10.125, 0.32], [1.594, 10.125, 0.32], [6.377, 1.841, 0.32], [4.783, 4.602, 0.32], [3.188, 1.841, 0.32], [1.594, 4.602, 0.32], [6.377, 7.363, 0.32], [3.188, 7.363, 0.32], [4.783, 10.125, 2.277], [1.594, 10.125, 2.277], [6.377, 1.841, 2.277], [4.783, 4.602, 2.277], [3.188, 1.841, 2.277], [1.594, 4.602, 2.277], [6.377, 7.363, 2.277], [3.188, 7.363, 2.277], [0.0, 0.0, 2.917], [3.188, 11.045, 2.917], [1.594, 2.761, 2.917], [6.377, 5.522, 2.917], [4.783, 2.761, 2.917], [3.188, 5.522, 2.917], [1.594, 8.284, 2.917], [4.783, 8.284, 2.917], [0.0, -0.004, 4.879], [3.188, 11.044, 4.883], [1.588, 2.759, 4.881], [6.378, 5.525, 4.882], [4.785, 2.76, 4.88], [3.188, 5.52, 4.883], [1.594, 8.282, 4.879], [4.781, 8.283, 4.88], [4.784, 10.122, 5.502], [1.592, 10.122, 5.5], [6.374, 1.834, 5.505], [4.786, 4.601, 5.501], [3.187, 1.846, 5.494], [1.592, 4.6, 5.502], [6.376, 7.366, 5.503], [3.188, 7.362, 5.5], [4.782, 10.123, 7.472], [3.183, 7.359, 7.468], [3.183, 1.856, 7.458], [6.377, 7.373, 7.473], [6.369, 1.822, 7.479], [1.591, 4.598, 7.474], [4.793, 4.597, 7.474], [1.593, 10.12, 7.47], [3.187, 0.015, 8.05], [1.597, 8.283, 8.09], [6.377, -0.018, 8.102], [3.193, 5.516, 8.071], [0.004, 5.536, 8.083], [4.773, 8.283, 8.085], [4.782, 2.755, 8.086], [1.58, 2.754, 8.084], [3.191, 0.047, 9.995], [3.206, 5.503, 10.038], [6.391, 10.991, 10.107], [4.756, 8.279, 10.053], [1.607, 8.282, 10.085], [1.552, 2.746, 10.055], [0.012, 5.561, 10.063], [1.662, 10.123, 10.68], [4.783, 2.756, 10.078], [4.804, 4.609, 10.655], [1.599, 4.598, 10.668], [6.358, 7.404, 10.713], [4.744, 10.12, 10.713], [6.355, 1.801, 10.723], [3.192, 7.326, 10.711], [3.166, 1.865, 10.694], [3.427, 10.068, 13.101], [1.72, 4.558, 13.271], [5.285, 4.575, 13.356], [2.882, 7.194, 13.425], [-0.046, 8.073, 13.434], [-0.062, 1.123, 13.441], [2.897, 1.905, 13.411], [5.381, 10.103, 14.837], [4.933, 6.521, 14.926], [4.924, 2.644, 14.936], [1.261, 10.108, 15.958], [4.033, 4.581, 16.373], [0.806, 6.46, 16.253], [0.794, 2.694, 16.261], [4.224, 8.408, 16.431], [4.221, 0.756, 16.44], [1.925, 0.863, 17.626], [1.839, 4.57, 17.642], [1.929, 8.309, 17.607], [5.985, 0.892, 18.698], [5.875, 4.571, 18.621], [5.991, 8.276, 18.682], [2.804, 10.108, 19.21], [2.801, 2.72, 19.152], [2.782, 6.436, 19.114], [5.093, 10.107, 20.313], [5.08, 2.726, 20.278], [5.054, 6.434, 20.233], [1.0, 10.092, 21.414], [1.003, 2.744, 21.372], [0.961, 6.421, 21.319], [4.317, 0.903, 21.953], [4.17, 4.584, 21.81], [4.159, 8.254, 21.832], [1.961, 0.902, 22.887], [1.85, 4.63, 22.877], [1.844, 8.201, 22.9]]}, "structure_relaxed_in_r2scan": {"lattice_angstrom": [[6.377, 0.0, 0.0], [0.0, 11.045, 0.0], [-0.062, 0.89, 40.128]], "species": ["Sb", "Sb", "Sb", "Sb", "Sb", "Sb", "Ni", "Ni", "Ni", "Sb", "Sb", "Sb", "Sb", "Sb", "Sb", "Ni", "N", "N", "N", "N", "N", "N", "N", "N", "Ga", "Ga", "Ga", "Ga", "Ga", "Ga", "Ga", "Ga", "N", "N", "N", "N", "N", "N", "N", "N", "Ga", "Ga", "Ga", "Ga", "Ga", "Ga", "Ga", "Ga", "N", "N", "N", "N", "N", "N", "N", "N", "Ga", "Ga", "Ga", "Ga", "Ga", "Ga", "Ga", "Ga", "N", "N", "N", "N", "N", "N", "N", "N", "Ga", "Ga", "Ga", "Ga", "Ga", "Ga", "Ga", "Ga", "N", "N", "N", "N", "N", "N", "N", "N", "Ga", "Ga", "Ga", "Ga", "Ga", "Ga", "Ga", "Ga", "N", "N", "N", "N", "N", "N", "N", "N", "Ga", "Ga", "Ga", "Ga", "Ga", "Ga", "Ga", "Ga", "N", "N", "N", "N", "N", "N", "N", "N", "Ga", "Ga", "Ga", "Ga", "Ga", "Ga", "Ga", "Ga", "N", "N", "N", "N", "N", "N", "N", "N", "Ga", "Ga", "Ga", "Ga", "Ga", "Ga", "Ga", "Ga", "N", "N", "N", "N", "N", "N", "N", "Ga", "N", "Ga", "Ga", "Ga", "Ga", "Ga", "Ga", "Ga", "Sb", "Sb", "Sb", "Sb", "Sb", "Sb", "Sb", "Ni", "Ni", "Ni", "Sb", "Sb", "Sb", "Sb", "Sb", "Sb", "Ni", "Ni", "Ni", "Sb", "Sb", "Sb", "Sb", "Sb", "Sb", "Ni", "Ni", "Ni", "Sb", "Sb", "Sb", "Sb", "Sb", "Sb", "Ni", "Ni", "Ni"], "cartesian_positions_angstrom": [[3.082, 1.878, -15.627], [3.089, 9.212, -15.615], [6.127, 7.326, -15.778], [6.116, 3.722, -15.811], [0.026, 0.02, -15.756], [2.779, 5.524, -15.434], [5.379, 9.334, -14.333], [5.378, 1.741, -14.328], [5.01, 5.512, -14.274], [3.662, 0.039, -12.906], [1.399, 2.424, -12.859], [1.372, 8.601, -12.845], [0.641, 5.547, -12.826], [4.326, 3.34, -12.774], [4.374, 7.704, -12.777], [-0.031, 0.004, -12.703], [0.016, 0.002, -10.746], [3.275, 0.006, -10.711], [4.748, 2.839, -10.696], [4.744, 8.209, -10.688], [1.555, 2.71, -10.69], [0.066, 5.521, -10.687], [1.55, 8.336, -10.68], [3.186, 5.522, -10.606], [4.842, 10.086, -10.093], [1.614, 10.188, -10.088], [6.32, 1.82, -10.085], [3.188, 1.842, -10.055], [6.372, 7.352, -10.04], [4.779, 4.686, -10.035], [1.651, 4.581, -10.041], [3.121, 7.315, -10.025], [4.798, 10.107, -8.123], [1.606, 10.143, -8.12], [3.189, 1.841, -8.106], [6.356, 1.837, -8.118], [6.375, 7.362, -8.091], [4.802, 4.612, -8.073], [3.168, 7.377, -8.07], [1.592, 4.58, -8.075], [3.187, 5.52, -7.469], [0.003, 11.044, -7.478], [3.206, 11.039, -7.478], [1.581, 2.746, -7.465], [4.781, 2.771, -7.463], [1.586, 8.304, -7.459], [4.775, 8.279, -7.46], [0.014, 5.518, -7.446], [0.001, 0.001, -5.517], [3.195, 11.045, -5.518], [1.591, 2.754, -5.508], [6.382, 5.526, -5.494], [4.781, 2.763, -5.507], [3.188, 5.524, -5.506], [1.589, 8.293, -5.504], [4.782, 8.285, -5.505], [4.786, 10.125, -4.874], [1.596, 10.131, -4.875], [6.374, 1.84, -4.873], [4.782, 4.606, -4.873], [3.189, 1.84, -4.875], [1.598, 4.6, -4.873], [6.376, 7.367, -4.869], [3.185, 7.365, -4.875], [4.783, 10.125, -2.917], [1.594, 10.125, -2.917], [6.377, 1.841, -2.917], [4.783, 4.602, -2.917], [3.188, 1.841, -2.917], [1.594, 4.602, -2.917], [6.377, 7.363, -2.917], [3.188, 7.363, -2.917], [0.0, 0.0, -2.277], [3.188, 11.045, -2.277], [1.594, 2.761, -2.277], [6.377, 5.522, -2.277], [4.783, 2.761, -2.277], [3.188, 5.522, -2.277], [1.594, 8.284, -2.277], [4.783, 8.284, -2.277], [0.0, 0.0, -0.32], [3.188, 11.045, -0.32], [1.594, 2.761, -0.32], [6.377, 5.522, -0.32], [4.783, 2.761, -0.32], [3.188, 5.522, -0.32], [1.594, 8.284, -0.32], [4.783, 8.284, -0.32], [4.783, 10.125, 0.32], [1.594, 10.125, 0.32], [6.377, 1.841, 0.32], [4.783, 4.602, 0.32], [3.188, 1.841, 0.32], [1.594, 4.602, 0.32], [6.377, 7.363, 0.32], [3.188, 7.363, 0.32], [4.783, 10.125, 2.277], [1.594, 10.125, 2.277], [6.377, 1.841, 2.277], [4.783, 4.602, 2.277], [3.188, 1.841, 2.277], [1.594, 4.602, 2.277], [6.377, 7.363, 2.277], [3.188, 7.363, 2.277], [0.0, 0.0, 2.917], [3.188, 11.045, 2.917], [1.594, 2.761, 2.917], [6.377, 5.522, 2.917], [4.783, 2.761, 2.917], [3.188, 5.522, 2.917], [1.594, 8.284, 2.917], [4.783, 8.284, 2.917], [-0.018, 0.0, 4.875], [3.168, 11.049, 4.876], [1.573, 2.763, 4.876], [6.363, 5.523, 4.876], [4.767, 2.763, 4.873], [3.174, 5.518, 4.877], [1.577, 8.284, 4.873], [4.765, 8.283, 4.872], [4.762, 10.124, 5.499], [1.574, 10.123, 5.504], [6.356, 1.841, 5.51], [4.771, 4.601, 5.513], [3.17, 1.85, 5.504], [1.577, 4.602, 5.516], [6.358, 7.363, 5.506], [3.17, 7.36, 5.502], [4.743, 10.12, 7.455], [3.157, 7.353, 7.456], [3.156, 1.858, 7.459], [6.345, 7.366, 7.463], [6.337, 1.833, 7.471], [1.568, 4.6, 7.478], [4.769, 4.596, 7.473], [1.56, 10.117, 7.469], [3.157, 0.019, 8.065], [1.568, 8.266, 8.092], [6.33, -0.009, 8.088], [3.174, 5.515, 8.1], [-0.023, 5.533, 8.113], [4.742, 8.278, 8.097], [4.75, 2.76, 8.121], [1.551, 2.753, 8.112], [3.143, 0.042, 10.011], [3.191, 5.508, 10.052], [6.328, 11.011, 10.062], [4.721, 8.279, 10.04], [1.571, 8.272, 10.072], [1.519, 2.746, 10.067], [-0.016, 5.56, 10.076], [1.582, 10.124, 10.564], [4.74, 2.755, 10.095], [4.784, 4.606, 10.726], [1.58, 4.602, 10.694], [6.315, 7.409, 10.754], [4.706, 10.112, 10.727], [6.315, 1.805, 10.767], [3.163, 7.333, 10.756], [3.122, 1.862, 10.757], [3.768, 10.1, 13.198], [1.78, 4.583, 13.29], [5.313, 4.585, 13.432], [2.971, 7.27, 13.484], [0.026, 8.095, 13.434], [0.008, 1.114, 13.444], [2.957, 1.879, 13.489], [5.559, 10.119, 14.986], [5.102, 6.547, 15.018], [5.104, 2.644, 15.036], [1.419, 10.111, 16.104], [4.241, 4.595, 16.488], [1.01, 6.466, 16.314], [1.038, 2.718, 16.306], [4.405, 8.397, 16.574], [4.407, 0.796, 16.589], [2.078, 0.87, 17.776], [1.985, 4.59, 17.765], [2.082, 8.308, 17.763], [6.124, 0.887, 18.842], [6.024, 4.591, 18.779], [6.126, 8.282, 18.83], [2.974, 10.108, 19.365], [2.963, 2.74, 19.278], [2.947, 6.438, 19.27], [5.254, 10.1, 20.466], [5.224, 2.744, 20.413], [5.199, 6.443, 20.408], [1.143, 10.087, 21.558], [1.137, 2.76, 21.502], [1.11, 6.432, 21.485], [4.471, 0.918, 22.063], [4.34, 4.586, 22.005], [4.337, 8.264, 22.046], [2.108, 0.916, 23.009], [1.983, 4.609, 23.028], [1.984, 8.232, 23.062]]}}], "notes_on_the_results": {"notes": ["the search could add or remove atoms at the chemical potentials given, as if from a reservoir, and the interface energy includes what that gained; had the two crystals been their only source, with pure elements left over, the same cells would give 1.65 J/m², or less if those elements reacted in turn"]}, "run_times": ["structure search with the learned potential PET-MAD, 2 runs (93 to 197 atoms): 483 to 1,151 s each on 16 vCPUs (AMD EPYC).", "r²SCAN relaxation in our DFT code, 2 runs (93 to 197 atoms): 69 to 540 s each on 16 vCPUs (AMD EPYC).", "r²SCAN single point in our DFT code (93 atoms): 175 s on 16 vCPUs (AMD EPYC).", "r²SCAN single point in our DFT code (197 atoms): 197 s on 16 vCPUs (AMD EPYC)."]}